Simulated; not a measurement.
{"formula": "Au2Ge3", "space_group": "P6_3/mmc", "property": "electric field gradients and quadrupole couplings", "method": {"name": "r²SCAN", "program": "dft", "known_error": "These runs use's own PAW data, which differ from the ground state's."}, "notes": ["The gradients are for atoms at rest. Vzz is the tensor's principal value of largest size. A coupling is the size of eQVzz/h, for the isotope's tabulated quadrupole moment Q (Stone, IAEA, INDC(NDS)-0833, 2021). A site's number counts its element's sites in the structure's order.", "Spin–orbit coupling is left out, which can move the gradients at and beside Au. In our tests it moved some heavy elements' by next to nothing, and Bi's in Bi₂Se₃ by over half."], "caution": "Some of these results are doubtful; see the notes after them.", "values": {"sites": {"Au": {"Vzz_1e21_V_per_m2": -3.5, "asymmetry": 0.0, "Vzz_axis": "along c (along its bonds to Au and Ge)", "isotope": "197Au", "quadrupole_coupling_size_MHz": 46.3, "highest_NQR_line_MHz": 23.2}, "Ge1": {"Vzz_1e21_V_per_m2": 3.88, "asymmetry": 0.0, "isotope": "73Ge", "quadrupole_coupling_size_MHz": 18.4, "highest_NQR_line_MHz": 3.07}, "Ge2": {"Vzz_1e21_V_per_m2": 2.33, "asymmetry": 0.0, "isotope": "73Ge", "quadrupole_coupling_size_MHz": 11.1, "highest_NQR_line_MHz": 1.84}}}, "structure": {"cell": {"a": 4.284, "c": 12.6}, "sites": [["Au", "4f", "1/3", "2/3", 0.139], ["Ge", "2b", 0, 0, 0.25], ["Ge", "4f", "1/3", "2/3", 0.571]], "relaxed_in": "r²SCAN", "starting_structure": "a calculated one from the Alexandria database"}, "ground_state": {"method": "r²SCAN", "program": "dft", "energy_above_hull_meV_per_atom": 162, "magnetic_order": "none"}, "notes_on_the_results": {"notes": ["By Löwdin's projections in the DFT code, Au's d orbitals hold 9.51 electrons, and dxy + dx²−y² − (dxz + dyz)/2 − dz² is +0.01, with z along the axis of Vzz. These counts move charge from anions to cations, so they compare only between sites with like neighbours, and to about 0.03 electron. A positive imbalance makes Vzz more positive, but uneven p orbitals, which aren't counted, often outweigh it.", "The gradient at Au is less sure than the known error says. Those of linear gold(I) were 11 to 38% too small, and those of square-planar gold(III) up to 1.9 mm/s off, most of all where the measured one is near zero.", "At Ge1 and Ge2, a coarser mesh of k-points may change the gradient by up to a quarter, or by 0.04 × 10²¹ V/m² where it is small."]}, "run_times": {"this_property": ["r²SCAN single point with electric field gradients (10 atoms, 2,527 k-points): 45 s on 4 vCPUs (Intel Xeon).", "r²SCAN single point with electric field gradients on a coarser k-mesh as a check (10 atoms, 1,125 k-points): 1.7 min on 4 vCPUs (Intel Xeon).", "r²SCAN single point (10 atoms, 576 k-points): 34 s on 4 vCPUs (Intel Xeon).", "Together these used 12 vCPU-minutes."]}}